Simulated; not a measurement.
{"formula": "Ca3Au2Si3", "space_group": "Cmcm", "property": "relaxed structure and formation energy", "method": {"name": "r²SCAN", "program": "our DFT code", "known_error": "On alloys and other crystals with few anions or none in our tests, it missed measured formation enthalpies by 0.05 eV per atom and volumes by 1.5% on average. Its competing phases and elements may have used any of our builds. Put on one zero, their energies agreed within 0.13 meV per atom in nine of ten, but about one magnetic run in fifty ended in another state."}, "notes": ["A learned potential took the relaxation's first steps, and DFT finished it. No distortion of lower symmetry was looked for, except any that an order of spins or orbitals brings, so the crystal may be unstable against one.", "The values with spin–orbit coupling rest on a further run, with no atom moved. All the others leave it out. In our tests on six compounds, our DFT code and VASP differed by 0.01 eV per atom on average in the coupling's effect on the formation energy.", "The hull is built from a list of measured and predicted phases of these elements, in the same method. Most of those were relaxed by a learned potential and then loosely by DFT, which in a few left the potential's cell as it was.", "In our tests the cohesive energies of 22 transition metals missed by 0.4 eV per atom on average, and a compound carries its elements' errors in proportion.", "The states at the Fermi level are averaged over about 0.1 eV.", "A label such as Ca1 counts that element's sites, in the structure's order.", "The formation energy is relative to fcc Ca, fcc Au and diamond Si.", "Our list of phases has no other structure of this formula, so none was compared."], "structure": {"cell": {"a": 4.297, "b": 10.865, "c": 15.178}, "sites": [["Ca", "4c", 0, 0.0838, 0.25], ["Ca", "8f", 0, 0.365, 0.1014], ["Au", "8f", 0, 0.346, 0.6138], ["Si", "4c", 0, 0.7922, 0.25], ["Si", "8f", 0, 0.0814, 0.0482]], "relaxed_in": "r²SCAN", "before_relaxation": {"source": "a calculated one from the Alexandria database", "space_group": "Cmcm", "cell": {"a": 4.394, "b": 10.644, "c": 14.724}, "sites": [["Ca", "4c", 0, 0.1128, 0.25], ["Ca", "8f", 0, 0.3934, 0.1107], ["Au", "8f", 0, 0.3163, 0.6025], ["Si", "4c", 0, 0.8179, 0.25], ["Si", "8f", 0, 0.0992, 0.0364]]}}, "values": {"formation_energy_eV_per_atom": -0.69, "energy_above_hull_meV_per_atom": 39, "cohesive_energy_eV_per_atom": 4.08, "band_gap_eV": 0.0, "states_at_fermi_level_per_eV_per_atom": 0.34, "unenhanced_sommerfeld_coefficient_mJ_per_K2_per_mol_of_atoms": 0.8, "density_g_per_cm3": 5.61, "volume_Å3_per_atom": 22.14, "magnetic_order": "none", "formation_energy_with_spin_orbit_eV_per_atom": -0.708, "band_gap_with_spin_orbit_eV": 0.0, "states_at_fermi_level_with_spin_orbit_per_eV_per_atom": 0.34, "dimensions_of_bonding": 3, "is_polar": false, "nearest_neighbours_Å": {"Si–Si": 2.3, "Au–Si": 2.5, "Ca–Si": 3.06, "Ca–Au": 3.08}, "neighbours": {"Ca1": "5 Si (2 at 3.06, 2 at 3.12 and 1 at 3.17 Å), 4 Au at 3.08 Å and 6 Ca (2 at 3.80 and 4 at 3.92 Å)", "Ca2": "4 Au (3 at 3.15 and 1 at 3.27 Å), 7 Si at 3.18 to 3.29 Å and 3 Ca (1 at 3.80 and 2 at 3.92 Å)", "Au": "3 Si (2 at 2.50 and 1 at 2.55 Å) and 6 Ca (2 at 3.08, 3 at 3.15 and 1 at 3.27 Å)", "Si1": "2 Au at 2.55 Å (108° apart) and 7 Ca (2 at 3.12, 1 at 3.17 and 4 at 3.21 Å)", "Si2": "1 Si at 2.30 Å, 2 Au at 2.50 Å and 6 Ca at 3.06 to 3.29 Å"}, "lowest_mixture_of_other_formulas": [{"formula": "Ca2AuSi3", "space_group": "Fmmm", "share_of_atoms": 0.75, "formation_energy_eV_per_atom": -0.688, "structure_is_by_analogy": true}, {"formula": "CaAu", "space_group": "P2_1/m", "share_of_atoms": 0.25, "formation_energy_eV_per_atom": -0.853, "structure_is_by_analogy": true}], "energy_above_that_mixture_meV_per_atom": 39}, "notes_on_the_results": {"notes": ["No moments survive from a start with parallel spins."]}, "run_times": {"relaxation_and_ground_state": ["The learned potential PET-MAD, first guess at the structure, which DFT may not use (16 atoms): 12 s on 4 vCPUs (AMD EPYC).", "Our DFT code, r²SCAN single point, 2 runs (16 atoms): 20 s (120 k-points, light settings) and 21 s (30 k-points, spin-polarised) on 4 vCPUs (AMD EPYC).", "Our DFT code, r²SCAN single point, 2 runs (16 atoms): 13 s (120 k-points, spin-polarised, light settings) and 15 s (288 k-points) on 16 vCPUs (AMD EPYC).", "Our DFT code, r²SCAN relaxation, 2 runs (16 atoms): 14 s (288 k-points, 5 steps) and 32 s (120 k-points, 10 steps) on 16 vCPUs (AMD EPYC).", "Our DFT code, r²SCAN single point with band energies (16 atoms, 180 k-points, bands at 150 k-points): 22 s on 16 vCPUs (AMD EPYC).", "Our DFT code, r²SCAN single point with density of states (16 atoms, 54 k-points, 432-point k-mesh for the density of states): 10 s on 16 vCPUs (AMD EPYC).", "Our DFT code, r²SCAN+SOC single point with density of states (16 atoms, 54 k-points, 432-point k-mesh for the density of states): 42 s on 16 vCPUs (AMD EPYC).", "Together these used 43 vCPU-minutes."]}}